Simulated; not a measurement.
{"formula": "Sr2NiN2", "space_group": "I4/mmm", "property": "lattice thermal conductivity", "of": {"temperature_K": 300}, "method": {"name": "the phonons' Boltzmann equation with three-phonon, four-phonon and isotope scattering but none by spins, and wave-like tunnelling between branches, on forces from r²SCAN", "program": "The DFT code, phono3py 4.13 and FourPhonon 1.3, with our own scripts for the force constants", "known_error": "In our test of r²SCAN near 300 K on 44 crystals that are bonded in three dimensions, it lay typically 13% above single crystals' measured values and 50% above polycrystals', and one in ten was off by a factor of 2. None of those was a metal or a magnet, or held hydrogen."}, "notes": ["The crystal is taken as perfectly ordered, and any mixing of its elements on one kind of site, as in a solid solution, would usually lower the conductivity, and greatly if their masses differ widely.", "The conductivity is a mean over directions, for the perfect lattice as it is at 0 K, whether or not that survives to this temperature.", "The force constants were fitted to the forces in 62 randomly displaced supercells, with Born charges found by perturbation theory with PBEsol+U, on the crystal as relaxed in that, with a U of 6.2 eV on Ni.", "The strongest bonds set the cubic forces' share, which says little of a loosely held atom.", "The carriers' medians are weighted by the heat that each mode carries, and that of the free path needn't be the product of the other two. These medians follow whichever modes still carry the heat, so more scattering can raise them.", "Branches are counted from the lowest at each wavevector.", "The phonons' mesh has 2,890 wavevectors, and a listed mode's share of the heat is that of all its equivalent wavevectors together. The modes nearest Γ also stand for the longer waves that the mesh misses, so their shares, and those of the lowest frequencies, depend on the mesh.", "Tunnelling between branches is in the conductivity, and is left out of the shares of the heat and of the medians.", "The grains' walls are taken to scatter every phonon. The values by axis within one grain include tunnelling.", "The heat capacity and the diffusivity too are the vibrations' alone.", "Wavevectors q are in the reciprocal axes of the conventional cell.", "The remaining notes are on the crystal's structure and ground state.", "r²SCAN can choose the wrong magnetic order, or give one to a crystal that really has none."], "caution": "The crystal's structure or ground state is in some doubt; see the notes after the results.", "values": {"conductivity_W_per_m_K": 9.3, "conductivity_by_axis_W_per_m_K": {"a": 9.0, "b": 9.0, "c": 9.8}, "isotopically_pure_conductivity_W_per_m_K": 9.5, "conductivity_in_100_nm_grains_W_per_m_K": 6.4, "conductivity_by_axis_within_one_100_nm_grain_W_per_m_K": {"a": 6.0, "b": 6.0, "c": 7.0}, "frequency_below_which_heat_is_carried_in_100_nm_grains_cm-1": {"50%": 98, "90%": 160}, "percent_of_heat_by_the_lowest_three_branches_in_100_nm_grains": 67, "lattice_thermal_diffusivity_mm2_per_s": 4.8, "isochoric_heat_capacity_MJ_per_m3_K": 1.95, "heat_carriers": {"median_free_path_nm": 28, "median_speed_km_per_s": 2.4, "median_lifetime_ps": 11, "percent_of_heat_capacity_that_carries_half_the_heat": 3.6}, "frequency_below_which_heat_is_carried_cm-1": {"50%": 85, "90%": 147}, "percent_of_heat_by_frequency_cm-1": {"0 to 20": 5, "20 to 40": 18, "40 to 60": 10, "60 to 80": 13, "80 to 100": 17, "100 to 120": 15, "120 to 140": 11, "140 to 160": 4, "160 to 180": 2, "180 to 200": 1, "over 200": 4}, "percent_of_heat_by_branch": {"1": 28, "2": 25, "3": 21, "4": 9, "5": 6, "6": 3, "7 to 15": 8}, "modes_that_carry_the_most_heat": [{"branch": 3, "at": "q = (1/17, 0, 0)", "equivalent_wavevectors": 4, "frequency_cm-1": 27, "speed_km_per_s": 5.2, "lifetime_ps": 97, "percent_of_heat": 3.4}, {"branch": 2, "at": "q = (1/17, 1/17, 0)", "equivalent_wavevectors": 4, "frequency_cm-1": 22, "speed_km_per_s": 3.0, "lifetime_ps": 270, "percent_of_heat": 2.6}, {"branch": 1, "at": "q = (1/17, 1/17, 1/5)", "equivalent_wavevectors": 8, "frequency_cm-1": 26, "speed_km_per_s": 2.9, "lifetime_ps": 130, "percent_of_heat": 2.1}, {"branch": 3, "at": "q = (1/17, 0, 1/5)", "equivalent_wavevectors": 8, "frequency_cm-1": 38, "speed_km_per_s": 5.3, "lifetime_ps": 32, "percent_of_heat": 2.0}, {"branch": 1, "at": "q = (1/17, 0, 0)", "equivalent_wavevectors": 4, "frequency_cm-1": 12, "speed_km_per_s": 2.3, "lifetime_ps": 250, "percent_of_heat": 1.7}, {"branch": 2, "at": "q = (1/17, 0, 1/5)", "equivalent_wavevectors": 8, "frequency_cm-1": 25, "speed_km_per_s": 3.4, "lifetime_ps": 36, "percent_of_heat": 0.9}, {"branch": 3, "at": "q = (2/17, 0, 1/5)", "equivalent_wavevectors": 8, "frequency_cm-1": 58, "speed_km_per_s": 4.8, "lifetime_ps": 22, "percent_of_heat": 0.9}, {"branch": 1, "at": "q = (1/17, 1/17, 0)", "equivalent_wavevectors": 4, "frequency_cm-1": 17, "speed_km_per_s": 2.3, "lifetime_ps": 140, "percent_of_heat": 0.8}], "heat_capacity_weighted_anharmonic_linewidth_percent_of_frequency": 1.8, "cubic_forces_at_classical_thermal_displacements_percent_of_harmonic": 19, "four_phonon_percent_of_heat_carrying_phonons_scattering": 9, "tunnelling_percent_of_conductivity": 2}, "structure": {"cell": {"a": 3.819, "c": 12.442}, "sites": [["Sr", "4e", 0, 0, 0.3515], ["Ni", "2a", 0, 0, 0], ["N", "4e", 0, 0, 0.14]], "relaxed_in": "r²SCAN", "starting_structure": "a calculated one from the Materials Project"}, "ground_state": {"method": "r²SCAN", "program": "dft", "energy_above_hull_meV_per_atom": 0, "magnetic_order": "antiferromagnetic", "kind_of_order_is_decided_in_this_method": false}, "notes_on_the_results": {"notes": ["The forces are those of the antiferromagnetic state that was calculated, at 0 K. Its spins then have less symmetry than the crystal, so the fit averages the force constants over their domains, and misses the harmonic forces by 1.1%. Heat that the spins carry is left out, and so is their scattering of phonons. That scattering would lower the lattice's part, above all where the spins are disordered. In our test at 300 K, MnF₂, MnO and MnTe, and NiO and Fe₂O₃ with a U, came out at 0.7 to 1.4 times their measured conductivities, but Cr₂O₃ at 3.4 times.", "The conductivity would be 16% higher without four-phonon scattering, and 2% lower in the relaxation-time approximation.", "Our own correction for the longest sound waves, which phono3py's mesh samples poorly, gives 7% of the conductivity.", "By the fitted force constants, the lowest optical mode at Γ is 109 cm⁻¹, moving the atoms mostly perpendicular to c, with 94% of its kinetic energy on Sr; and the lowest mode of the waves that double the cell, at the zone-boundary point q = (0, 0, 1), is 54 cm⁻¹, moving the atoms mostly perpendicular to c, with 88% of its kinetic energy on Sr and 12% on N. A mode can be low because its atoms are heavy, so these shares needn't show which atom is held most loosely.", "A separate calculation of its harmonic spectrum, by frozen waves, found no imaginary mode at its own wavevectors.", "The remaining notes are on the crystal's structure and ground state.", "The magnetic order is undecided, since the states that were compared may fill their orbitals differently.", "In its magnetic order, a distortion strains the crystal by up to 0.3%, which is averaged out in the structure that is given.", "Without a U, the gap in r²SCAN of a compound with moments on an open d shell can be several times too narrow."]}, "run_times": {"this_property": ["Drawing of randomly displaced supercells: 1 s on 4 vCPUs (AMD EPYC).", "r²SCAN single point, 62 runs (spin-polarised): from 10 s (40 atoms, 2×2×2 k-mesh) to 41 s (50 atoms, 18 k-points) on 16 vCPUs (AMD EPYC), summing to 21 min.", "r²SCAN single point, 4 runs (30 atoms, 2×2×2 k-mesh, spin-polarised): 23 to 26 s each on 4 vCPUs (AMD EPYC), summing to 98 s.", "PBEsol+U single point, 2 runs (10 atoms, spin-polarised): 8 s (60 k-points) and 16 s (225 k-points) on 4 vCPUs (AMD EPYC).", "PBEsol+U relaxation (10 atoms, 60 k-points, spin-polarised, 5 steps): 17 s on 4 vCPUs (AMD EPYC).", "PBEsol+U single point with band energies (10 atoms, 225 k-points, bands at 88 k-points, spin-polarised): 14 s on 16 vCPUs (AMD EPYC).", "PBEsol+U single point with band energies (10 atoms, 225 k-points, bands at 10 k-points, spin-polarised): 16 s on 4 vCPUs (AMD EPYC).", "PBEsol+U DFPT permittivity and Born charges with their ground state (10 atoms, 135 k-points, further k-points of its own for the field's response, spin-polarised): 43 s on 16 vCPUs (AMD EPYC).", "phono3py and FourPhonon, phonon Boltzmann transport with three-phonon scattering and randomly sampled four-phonon processes, after a fit of force constants to given forces (5 atoms, 2,890 three-phonon q-points): 2.7 min on 16 vCPUs (AMD EPYC).", "Together these used 6.6 vCPU-hours."]}}